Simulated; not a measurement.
{"formula": "Cs2UMo3O12", "space_group": "P2/c", "property": "refractive index and optical absorption", "method": {"name": "r²SCAN+U by independent particles, moved to HSE06's gap, without excitons, local fields, phonons or spin–orbit coupling", "program": "dft", "known_error": "We have no test on magnets, and in our tests on 54 other crystals with direct gaps over 1.2 eV, it missed the refractive index measured below the gap by 3% on average."}, "notes": ["In a magnet one shift for all transitions is crude, and those within an ion's own shell, which colour many such crystals, are missing. With uranium, spin–orbit coupling could lower the edge by anything from almost nothing to about 1.2 eV, and no value from this spectrum is corrected for that. If p, d or f levels of uranium form a band edge, spin–orbit coupling mixes them, which can brighten a weak or forbidden transition, though not one that parity forbids. r²SCAN+U misplaces the f levels of uranium, so the transitions from or to them are unreliable.", "Spin–orbit coupling, which is left out, may change the gap and this spectrum.", "The onsets share the error of HSE06's gap. In our one test on a magnet of a 4d or 5d metal HSE06's gap was about 2 eV wider than the measured one, and in 44 magnetic insulators of 3d metals it missed by 0.7 eV on average.", "Coordinates of k are in the reciprocal axes of the conventional cell.", "The remaining notes are on the crystal's structure and ground state.", "The gap in r²SCAN+U may be too narrow, but a U on Mo or W can also open a gap in a crystal that is really a metal.", "r²SCAN+U can choose the wrong magnetic order, or give one to a crystal that really has none.", "A U can give moments to a compound with one d electron that really has none, as it does the metal SrVO₃, and VO₂, whose ions really pair.", "With a U, an order of the d orbitals can distort a crystal far more than it really does."], "caution": "Some of these results are doubtful; see the notes after them.", "values": {"refractive_index_at_long_wavelengths": 2.45, "electronic_permittivity": 6.01, "refractive_index_at_589_nm": 2.38, "refractive_index_at_589_nm_by_polarisation": {"along c": 2.11, "perpendicular to the bc plane": 2.34, "along b": 2.67}, "birefringence_at_long_wavelengths": 0.126, "birefringence_at_589_nm": 0.564, "abbe_number": null, "onset_of_direct_absorption_at_1_per_μm_eV": 1.66, "onset_above_band_gap_eV": 0.82, "onset_of_direct_absorption_at_10_per_μm_eV": 1.92, "direct_absorption_at_589_nm_per_μm": 11, "efficiency_of_an_ideal_solar_cell_0.5_μm_thick_by_direct_absorption_percent": 14.0}, "structure": {"cell": {"a": 7.596, "b": 7.352, "c": 12.789, "beta": 124.48}, "sites": [["Cs", "4g", 0.14, 0.2362, 0.1313], ["U", "2e", 0, 0.7533, 0.25], ["Mo", "2b", 0.5, 0.5, 0], ["Mo", "2d", 0.5, 0, 0], ["Mo", "2f", 0.5, 0.741, 0.25], ["O", "4g", 0.1858, 0.0511, 0.8767], ["O", "4g", 0.1855, 0.4429, 0.8784], ["O", "4g", 0.2071, 0.2266, 0.6818], ["O", "4g", 0.4522, 0.2612, 0.4449], ["O", "4g", 0.4556, 0.428, 0.6335], ["O", "4g", 0.4575, 0.0605, 0.6254]], "relaxed_in": "r²SCAN+U (U = 1 eV on uranium and 2.7 eV on Mo)", "starting_structure": "a calculated one from the Alexandria database"}, "ground_state": {"method": "r²SCAN+U", "program": "dft", "energy_above_hull_meV_per_atom": 49, "magnetic_order": "ferrimagnetic"}, "notes_on_the_results": {"notes": ["Every transition is moved up by 0.11 eV, which makes the least direct gap 1.02 eV, as in HSE06. The band gap in HSE06 is 0.84 eV, and without phonons nothing is absorbed between the two.", "The transition across r²SCAN+U's least direct gap, at a point near k = (0.43, 0.43, −0.64), is forbidden or nearly so: its Kane energy 2|p|²/m is under 0.01 eV. The first transition at that point whose mean Kane energy is 1 eV or more lies 2.34 eV higher.", "Direct absorption that is under 1 per μm, but can still matter in a thick piece, begins at the least direct gap of 1.02 eV.", "The polarisations' onsets lie close together: their spread, from where one reaches 1 per μm to where all do, is 0.05 eV.", "Up to 8 eV, the mean ε₂, smoothed by 0.1 eV, has peaks of 3.3 at 2.0 eV and 8.9 at 3.8 eV.", "Light of 589 nm lies above the direct gap, so the index there is the real part of a complex one, which we haven't tested and which can change fast with the wavelength. The mean index doesn't rise from 656 nm to 486, where it is 3.06 and 2.51, so it has no Abbe number.", "Sunlight (AM1.5G) offers 52.6 mA/cm² above the band gap of 0.84 eV, of which a film 500 nm thick on a mirror, with no reflection at its front, absorbs 28.4 by direct transitions. With only the radiative loss of a perfect absorber with that gap, a film's efficiency would be 14.0%.", "HSE06 can hold up moments and open a false gap in a compound of a 4d or 5d metal that is really a metal, as many ruthenates and molybdates are.", "The remaining notes are on the crystal's structure and ground state.", "The crystal's relaxation began in space group R-3m with 18 atoms in the primitive cell, and didn't keep that symmetry.", "Against the structure on which the magnetic orders were first compared, the lowest one's relaxation strains the crystal by up to 1.0% and shifts atoms by up to 0.20 Å."]}, "run_times": {"this_property": ["HSE06 single point with band energies, with its SCF unconverged, 2 runs (36 atoms, 18 k-points, bands at 9 k-points, spin-polarised): 3.5 to 4.7 min each on 32 vCPUs.", "PBEsol+U single point, 2 runs (36 atoms, 4 k-points, spin-polarised): 72 to 73 s each on 4 vCPUs (Intel Xeon).", "PBEsol+U search for the lowest filling of the orbitals (36 atoms, 4 k-points, spin-polarised, light settings): 11 min on 4 vCPUs (Intel Xeon).", "HSE06 single point with band energies (36 atoms, 18 k-points, bands at 9 k-points, spin-polarised): 13 min on 32 vCPUs (Intel Xeon).", "r²SCAN+U single point with independent-particle optics, 2 runs (36 atoms, 72 k-points, spin-polarised): 4.6 min (1 k-point for the optics, 102 empty bands) and 63 min (174 empty bands, k·p interpolation between the k-points) on 16 vCPUs (Intel Xeon).", "Together these used 30 vCPU-hours."]}}